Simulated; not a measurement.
{"formula": "Yb4OCl6", "space_group": "P6_3mc", "property": "large polarons", "method": {"name": "r²SCAN, by Fröhlich's model and Feynman's solution of it, from the band masses, the Born charges and the vibrations at Γ", "program": "dft", "known_error": "In our tests on six simple semiconductors and halides, the electrons' coupling lay within 20% of the value that follows from measurements in five (listed by Devreese, arXiv:cond-mat/0004497) and was half of it in CuCl (whose measured phonon we took from memory), and holes, edges of d or f bands and compounds of Pb, Bi or Po weren't tested."}, "notes": ["Masses are in electron masses, at the polar phonons' energy from each band edge, and α is the Fröhlich coupling. The model leaves out short-range forces, which can trap a carrier whatever its α.", "The remaining notes are on the crystal's structure and ground state.", "r²SCAN binds trivalent Yb too weakly, by about 0.6 eV for each Yb atom beyond its usual error, and divalent YbCl₂ by 0.4, in our tests against measurement.", "r²SCAN puts ytterbium's filled 4f states too high, so the real gap may be much wider than r²SCAN's.", "With spin–orbit coupling a gap in r²SCAN is usually too narrow, so it needn't be nearer the real one than the gap without."], "caution": "Some of these results are doubtful; see the notes after them.", "structure": {"cell": {"a": 9.051, "c": 6.819}, "sites": [["Yb", "2b", "1/3", "2/3", 0], ["Yb", "6c", 0.1976, 0.8024, 0.4334], ["O", "2b", "1/3", "2/3", 0.3256], ["Cl", "6c", 0.1384, 0.8616, 0.0464], ["Cl", "6c", 0.4643, 0.5357, 0.7213]], "relaxed_in": "r²SCAN", "starting_structure": "a calculated one from the Materials Project"}, "values": {"electron_frohlich_coupling": 1.9, "electron_polaron_binding_meV": 49, "electron_polaron_mass_m_e": 0.5, "hole_frohlich_coupling": null, "hole_polaron_binding_meV": null, "hole_polaron_mass_m_e": null, "mean_longitudinal_polar_phonon_meV": 25}, "ground_state": {"method": "r²SCAN", "program": "dft", "energy_above_hull_meV_per_atom": 0, "magnetic_order": "none"}, "notes_on_the_results": {"notes": ["ε∞ is 4.21 and ε₀ is 9.73, and 1/ε∞ − 1/ε₀, as a mean over directions, is 0.135. The longitudinal polar modes that screen most lie between 16 and 53 meV. One mean stands for them only roughly.", "Electrons, at Γ: the conductivity mass is 0.35, and α uses ⟨√m⟩² = 0.35. Summed over the polar modes, α is 1.90, and with a mean phonon of 25 meV the length √(ħ/2mω) is 20.7 Å. The polaron is bound by 49.2 meV, and its mass is 0.50.", "Holes, at K: their bands are flat in some direction, so they have no mass, and the model doesn't apply.", "A semilocal functional puts the filled 4f levels of Yb too high, which tends to make the screening too strong. A hole in those levels may really stay on one atom, which the model leaves out.", "With so narrow a calculated gap, ε∞ and a light band's mass can be far off, and the polarons' values with them.", "Spin–orbit coupling more than halves the gap in r²SCAN, so these values, which leave it out, may be far off.", "The remaining notes are on the crystal's structure and ground state.", "The ground state's band edges weren't searched for again with spin–orbit coupling, so its gap with that may be too wide."]}, "run_times": {"this_property": ["r²SCAN DFPT Γ-point phonons, permittivity and Born charges with their ground state (22 atoms, 80 k-points, 96-point k-mesh for the field's response in a reduced basis): 54 min on 16 vCPUs (AMD EPYC).", "r²SCAN single point with band energies, 2 runs (22 atoms, 80 k-points): 27 s (bands at 42 k-points) and 39 s (bands at 57 k-points) on 16 vCPUs (AMD EPYC).", "r²SCAN single point with band energies (22 atoms, 80 k-points, bands at 1 k-point): 36 s on 4 vCPUs (AMD EPYC).", "Together these used 15 vCPU-hours."]}}